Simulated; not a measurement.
{"formula": "OsB2", "space_group": "Pmmn", "property": "the elastic constants, and the bulk, shear and Young's moduli", "method": {"name": "small strains, starting from the crystal as relaxed in AM05", "program": "VASP 6.6.1", "run_in": "AM05", "as_run": ["VASP strained the relaxed crystal, in AM05."], "in_general": "The cell is strained slightly along each independent direction, its atoms are relaxed, and the elastic constants are read from the stresses, in the ground state's own method and magnetic order. The moduli are Hill's means for a dense polycrystal at 0 K. They say how a perfect crystal gives at first, and nothing of when it yields or breaks. Our DFT code, VASP or ABINIT gives the forces and stresses, and our own scripts fit the constants to them. Outside our DFT code they also relax the atoms, and they correct VASP's stress for its cutoff."}, "notes": ["VASP strained the relaxed crystal, in AM05."], "structure": {"origin_choice": 2, "cell": {"a": 2.855, "b": 4.661, "c": 4.058}, "sites": [["Os", "2a", 0.25, 0.25, 0.1535], ["B", "4e", 0.25, 0.0556, 0.6381]], "relaxed_in": "AM05", "starting_structure": "a measured one from the Crystallography Open Database"}, "values": {"bulk_modulus_in_GPa": 335, "shear_modulus_in_GPa": 175, "Young's_modulus_in_GPa": 448}, "notes_on_the_results": {"notes": ["Elastic constants in GPa (atoms relaxed under strains of about 2%, x along a and y in the plane of a and b): C₁₁ = 573, C₁₂ = 194, C₁₃ = 135, C₂₂ = 598, C₂₃ = 195, C₃₃ = 820, C₄₄ = 212, C₅₅ = 72.8, C₆₆ = 201.", "A polycrystal, by Hill's mean: bulk modulus 335 GPa, shear modulus 175 GPa, Young's modulus 448 GPa, Poisson's ratio 0.28."]}, "run_times": {"this_calculation": ["The learned potential PET-OMat, finite-difference Hessian to precondition DFT's relaxation, 6 runs (6 atoms): 9 s each on 4 vCPUs (AMD EPYC), summing to 54 s.", "VASP, AM05 relaxation in a fixed cell for the elastic constants, 6 runs (6 atoms, 6,120 k-points): from 8.5 min (4 steps) to 13 min (5 steps) on 16 vCPUs, summing to 66 min.", "Together these used 18 vCPU-hours."]}}